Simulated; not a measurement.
{"material": "amorphous Si₁O₁.₂₂N₀.₅₂ on monolayer WS₂", "family": "amorphous insulators on monolayer channels", "design": {"channel": "WS2", "host": "Si", "guest": null, "share": 0.2, "nitrogen": 0.3}, "what": "one periodic stack of amorphous Si₁O₁.₂₂N₀.₅₂ and monolayer WS₂, with two interfaces", "formula": "W12H8N26O61S24Si48", "method": "A stack is periodic, with one perfect trigonal prismatic sheet of 12 formula units between the two faces of a film of the insulator. The film was melted and quenched alone by the learned potential PET-MAD, with every mass set to 25 u, and four hydrogens on each face, which extra anions balance (two H₂O in an oxide). Restraints kept it within 21 Å, the anions apart, and each hydrogen on an anion near its face. That potential, with D3's dispersion, laid the sheet on the film and set the stack's height. Then r²SCAN+rVV10 relaxed its atoms for up to about eight steps at Γ, and r²SCAN at one other k-point lined up the sheet and the film's middle by the potentials at their atoms. The insulator's edges are medians over 6 cells of the glass alone, which PET-MAD quenched and r²SCAN relaxed. They are from PBE0 with 1/ε∞ of exact exchange, in one snapshot of PET-MAD's zero-point and 300 K vibrations. The sheet is cut from the 2H crystal, as r²SCAN+rVV10 relaxes that. Its edges are the free sheet's in HSE06, each moved as spin–orbit coupling moves r²SCAN's. The code is our DFT code, but for the crystal, the spin–orbit shifts and the glass's ε∞, which are VASP's.", "check_against_measurements": {"summary": "This method failed its check, against 20 barriers for holes by photoemission on MoS₂ and WS₂ of one or more layers. A change of insulator was 1.31 eV off (root mean square), where 0.5 was allowed and predicting no change gives 1.28. The values were 1.0 eV off, and the worst, one each of TiO₂ and ZnO, 2.5 eV. Three changes of channel on silica were 0.95 eV off, against 0.57. Six conduction edges by internal photoemission were from 0.4 eV too low to 1.4 eV too high. These figures are from before hydrogen was tethered to the anions in the melt. The channel's gap, which the barrier for electrons subtracts, is unchecked, as are the density, the permittivity and the bonds.", "properties": {}}, "caveats": ["The barriers rest on the dipoles of the film's faces, which the potential and the assumed amount of hydrogen set, and the standard errors leave that out. The potential feels no long-range field, and nothing keeps a film unpolarised. So a stack's barriers are for the film's middle, between faces whose own can differ by 2 eV. An insulator that is grown on a sheet may meet it quite differently, and its screening of the sheet's gap isn't included.", "A stack has a gap if r²SCAN gives it over 0.3 eV at its one k-point. The others are averaged in, and the mean is unsound if they are the majority.", "By our own rule, a cell is partly crystallised if its cations' strongest Bragg peak is over half a perfect crystal's. Glassy ones have 0.15 to 0.4 of it, and some lie between.", "The hybrid's gaps of these glasses can miss those of real films by about 2 eV either way. Silica's is 9.9 eV against a measured 8.9 (Afanas'ev and Stesmans, 2000).", "The quick quench leaves defects in some films, such as molecules of water, or silicon with under four anions."], "against_photoemission": "This very pair wasn't compared. In the check's SiO₂ on monolayer WS₂, the barrier for holes is 0.97 eV above one group's measured value. In the check's SiO₂ on multilayer WS₂, the insulator's conduction edge over the channel's valence edge is 0.59 eV above one group's measured value, and the barrier for holes is 0.85 eV above one group's measured value. Nitrogen moves the valence edge, and this design may miss by another amount.", "this_stack": {"electron_barrier_ev": 2.292, "hole_barrier_ev": 2.192, "r2scan_gap_at_one_k_point_ev": 0.009}, "mean_of_all_stacks": {"electron_barrier_ev": 2.387, "hole_barrier_ev": 2.098, "percent_with_a_gap": 56.25}, "partly_crystallised": false, "strongest_bragg_peak_of_the_cations": 0.202, "closest_pair_across_without_hydrogen": {"atoms": "S–Si", "angstrom": 2.8}, "hydrogens_on_no_anion": 0, "oxygens_with_two_or_more_hydrogens": 0, "silicons_with_under_four_anions": 3, "quench_ps": 13.8, "structure_from_learned_potential": {"lattice_angstrom": [[10.97, 0.0, 0.0], [-5.485, 9.5, 0.0], [0.0, 0.0, 27.975]], "sites_fractional": [["W", 0.1546, 0.6514, 0.0527], ["S", 0.8215, 0.319, 0.9976], ["S", 0.8227, 0.3193, 0.1097], ["W", 0.3215, 0.9853, 0.0538], ["S", 0.9879, 0.6516, 0.9973], ["S", 0.9898, 0.653, 0.109], ["W", 0.1561, 0.1525, 0.0533], ["S", 0.8217, 0.8186, 0.9974], ["S", 0.8228, 0.8203, 0.1093], ["W", 0.3223, 0.4861, 0.0531], ["S", 0.9894, 0.1528, 0.9973], ["S", 0.9897, 0.1533, 0.108], ["W", 0.4893, 0.8195, 0.0533], ["S", 0.1557, 0.4856, 0.9971], ["S", 0.1556, 0.4863, 0.1089], ["W", 0.4893, 0.3197, 0.0542], ["S", 0.1557, 0.9857, 0.9977], ["S", 0.1551, 0.9859, 0.1092], ["W", 0.656, 0.6526, 0.0537], ["S", 0.3233, 0.319, 0.9979], ["S", 0.3217, 0.3197, 0.1092], ["W", 0.8219, 0.9855, 0.0531], ["S", 0.4898, 0.6531, 0.9976], ["S", 0.4887, 0.6533, 0.1092], ["W", 0.6564, 0.1526, 0.0538], ["S", 0.3225, 0.8195, 0.9975], ["S", 0.3203, 0.8176, 0.1083], ["W", 0.8219, 0.4853, 0.0536], ["S", 0.4886, 0.1528, 0.999], ["S", 0.4886, 0.1516, 0.1097], ["W", 0.9881, 0.8186, 0.0533], ["S", 0.655, 0.4851, 0.9979], ["S", 0.6559, 0.4863, 0.1098], ["W", 0.9886, 0.3197, 0.0531], ["S", 0.6556, 0.9863, 0.9975], ["S", 0.6555, 0.9855, 0.1093], ["O", 0.5052, 0.3909, 0.3877], ["N", 0.3961, 0.1537, 0.685], ["O", 0.2003, 0.6784, 0.3555], ["O", 0.8424, 0.8374, 0.255], ["Si", 0.0424, 0.9349, 0.5963], ["Si", 0.1091, 0.7183, 0.3899], ["O", 0.3838, 0.6057, 0.8128], ["O", 0.5069, 0.8518, 0.2882], ["Si", 0.9433, 0.1481, 0.3591], ["O", 0.5097, 0.0949, 0.7594], ["N", 0.7656, 0.6183, 0.4135], ["O", 0.2189, 0.8668, 0.7059], ["O", 0.3139, 0.2883, 0.6239], ["O", 0.0872, 0.2841, 0.5922], ["O", 0.8813, 0.3362, 0.8726], ["Si", 0.2441, 0.1813, 0.7833], ["N", 0.6204, 0.8464, 0.6295], ["O", 0.1653, 0.672, 0.5133], ["Si", 0.4551, 0.7271, 0.771], ["Si", 0.7872, 0.9521, 0.6126], ["Si", 0.9274, 0.2163, 0.6152], ["O", 0.5929, 0.2733, 0.3278], ["O", 0.3406, 0.049, 0.5081], ["Si", 0.4108, 0.1895, 0.2524], ["Si", 0.438, 0.2516, 0.6342], ["Si", 0.2615, 0.746, 0.6897], ["Si", 0.5955, 0.4857, 0.4326], ["Si", 0.5056, 0.9642, 0.2504], ["O", 0.1529, 0.4745, 0.8611], ["Si", 0.4975, 0.2217, 0.7357], ["O", 0.5628, 0.6468, 0.2654], ["O", 0.7228, 0.397, 0.8213], ["N", 0.5871, 0.1823, 0.8855], ["O", 0.4243, 0.0489, 0.2648], ["Si", 0.6942, 0.4797, 0.6809], ["Si", 0.7231, 0.2657, 0.8482], ["N", 0.8059, 0.1008, 0.5755], ["N", 0.1988, 0.3135, 0.7952], ["O", 0.9823, 0.5912, 0.8357], ["Si", 0.9139, 0.3862, 0.4001], ["O", 0.1952, 0.0844, 0.8314], ["O", 0.9585, 0.1506, 0.7462], ["N", 0.0932, 0.1357, 0.3737], ["Si", 0.7253, 0.6976, 0.2849], ["Si", 0.0076, 0.4603, 0.8414], ["O", 0.4266, 0.6557, 0.3514], ["O", 0.4198, 0.8708, 0.2036], ["O", 0.1706, 0.0733, 0.7381], ["O", 0.684, 0.6134, 0.6963], ["Si", 0.6783, 0.0599, 0.5355], ["N", 0.8859, 0.0856, 0.6562], ["O", 0.8362, 0.8825, 0.7225], ["O", 0.9148, 0.6485, 0.5046], ["Si", 0.3234, 0.4158, 0.4819], ["Si", 0.8441, 0.5616, 0.4572], ["Si", 0.8315, 0.1168, 0.4482], ["O", 0.8526, 0.5304, 0.6656], ["O", 0.7258, 0.1507, 0.8112], ["O", 0.8174, 0.0485, 0.3964], ["Si", 0.3602, 0.7396, 0.3793], ["N", 0.7547, 0.5615, 0.3026], ["O", 0.8346, 0.4459, 0.367], ["O", 0.9242, 0.3543, 0.6332], ["Si", 0.826, 0.1758, 0.2593], ["O", 0.1112, 0.0146, 0.4661], ["N", 0.6814, 0.415, 0.4659], ["O", 0.6683, 0.0663, 0.2372], ["O", 0.3231, 0.2246, 0.2934], ["O", 0.9977, 0.3963, 0.7856], ["Si", 0.9343, 0.0099, 0.2671], ["N", 0.8778, 0.8791, 0.593], ["O", 0.3224, 0.3697, 0.5371], ["Si", 0.1782, 0.0031, 0.5158], ["N", 0.8085, 0.2624, 0.4419], ["N", 0.5741, 0.3305, 0.2416], ["O", 0.9875, 0.7248, 0.3603], ["O", 0.4118, 0.2649, 0.7738], ["O", 0.1178, 0.6052, 0.6702], ["Si", 0.0462, 0.6922, 0.5415], ["Si", 0.1783, 0.5908, 0.4674], ["O", 0.4873, 0.5182, 0.4644], ["Si", 0.199, 0.1117, 0.3308], ["N", 0.8138, 0.6706, 0.7831], ["O", 0.2026, 0.4624, 0.483], ["N", 0.5076, 0.954, 0.5608], ["O", 0.6937, 0.0243, 0.7288], ["Si", 0.8198, 0.5723, 0.8256], ["N", 0.6243, 0.1758, 0.5168], ["Si", 0.8264, 0.5919, 0.3585], ["O", 0.7197, 0.0074, 0.4863], ["Si", 0.2824, 0.46, 0.8372], ["O", 0.1533, 0.1013, 0.5583], ["N", 0.318, 0.0894, 0.3649], ["N", 0.1052, 0.8634, 0.554], ["N", 0.5089, 0.1594, 0.4225], ["O", 0.5859, 0.3965, 0.6369], ["N", 0.0176, 0.5564, 0.4318], ["O", 0.3455, 0.8143, 0.6374], ["O", 0.2668, 0.2796, 0.4482], ["N", 0.8752, 0.0951, 0.3051], ["O", 0.318, 0.1564, 0.203], ["N", 0.8237, 0.3246, 0.2715], ["Si", 0.2187, 0.2679, 0.5781], ["N", 0.9333, 0.1243, 0.2239], ["Si", 0.7033, 0.3716, 0.2843], ["Si", 0.7359, 0.7186, 0.7433], ["O", 0.5938, 0.7175, 0.759], ["O", 0.1342, 0.9881, 0.645], ["Si", 0.3708, 0.9911, 0.4004], ["O", 0.6451, 0.3576, 0.722], ["N", 0.4538, 0.911, 0.3814], ["N", 0.3706, 0.4224, 0.8784], ["O", 0.9907, 0.3162, 0.3714], ["O", 0.7711, 0.6028, 0.8786], ["Si", 0.6477, 0.2447, 0.4609], ["O", 0.4402, 0.1579, 0.5901], ["Si", 0.4307, 0.0681, 0.8981], ["Si", 0.4675, 0.0831, 0.5455], ["N", 0.3461, 0.7084, 0.7285], ["O", 0.0774, 0.0192, 0.2904], ["Si", 0.0477, 0.2881, 0.7743], ["Si", 0.1158, 0.145, 0.4353], ["Si", 0.4855, 0.2378, 0.3719], ["O", 0.3121, 0.6742, 0.4338], ["O", 0.5181, 0.8815, 0.7996], ["Si", 0.9768, 0.5209, 0.6396], ["Si", 0.8359, 0.0259, 0.7119], ["O", 0.9973, 0.5911, 0.5868], ["O", 0.2062, 0.8595, 0.4207], ["Si", 0.493, 0.8663, 0.6122], ["Si", 0.6105, 0.0335, 0.7753], ["O", 0.9958, 0.1687, 0.4617], ["Si", 0.5423, 0.737, 0.31], ["O", 0.6972, 0.7733, 0.3323], ["Si", 0.2258, 0.0133, 0.6936], ["H", 0.2311, 0.1566, 0.2074], ["H", 0.4378, 0.7954, 0.1966], ["H", 0.9237, 0.1086, 0.1882], ["H", 0.5969, 0.3675, 0.2079], ["H", 0.3247, 0.3403, 0.901], ["H", 0.77, 0.6898, 0.8782], ["H", 0.1613, 0.9859, 0.8259], ["H", 0.4756, 0.4628, 0.8759]]}, "structure_after_r2scan": {"lattice_angstrom": [[10.97, 0.0, 0.0], [-5.485, 9.5, 0.0], [0.0, 0.0, 27.975]], "sites_fractional": [["W", 0.101, 0.5998, 0.0455], ["S", 0.7682, 0.2673, 0.9896], ["S", 0.7683, 0.267, 0.1019], ["W", 0.2674, 0.933, 0.046], ["S", 0.9342, 0.5997, 0.9893], ["S", 0.9346, 0.6003, 0.1016], ["W", 0.1016, 0.0999, 0.0454], ["S", 0.7678, 0.7664, 0.9892], ["S", 0.768, 0.7671, 0.1015], ["W", 0.2678, 0.4341, 0.0454], ["S", 0.9351, 0.1006, 0.9892], ["S", 0.9343, 0.0998, 0.1008], ["W", 0.4346, 0.7672, 0.0456], ["S", 0.1011, 0.4336, 0.9892], ["S", 0.1012, 0.4336, 0.1016], ["W", 0.4347, 0.2676, 0.0461], ["S", 0.1016, 0.9334, 0.9894], ["S", 0.1007, 0.9333, 0.1019], ["W", 0.6012, 0.6002, 0.0455], ["S", 0.268, 0.2669, 0.9896], ["S", 0.2673, 0.2674, 0.1016], ["W", 0.7678, 0.9332, 0.0451], ["S", 0.4347, 0.6009, 0.9895], ["S", 0.4345, 0.6004, 0.1016], ["W", 0.6021, 0.1005, 0.0457], ["S", 0.2678, 0.7668, 0.9895], ["S", 0.2672, 0.766, 0.1017], ["W", 0.7677, 0.4334, 0.0456], ["S", 0.4339, 0.0999, 0.991], ["S", 0.4352, 0.1002, 0.1021], ["W", 0.9346, 0.7668, 0.0454], ["S", 0.6011, 0.4334, 0.9895], ["S", 0.6014, 0.434, 0.1019], ["W", 0.9347, 0.2674, 0.0454], ["S", 0.601, 0.9336, 0.9892], ["S", 0.6024, 0.9339, 0.1015], ["O", 0.5195, 0.4039, 0.3897], ["N", 0.41, 0.166, 0.6878], ["O", 0.2112, 0.6903, 0.3561], ["O", 0.8581, 0.8524, 0.257], ["Si", 0.0589, 0.95, 0.5985], ["Si", 0.1225, 0.7312, 0.3916], ["O", 0.3951, 0.6232, 0.8175], ["O", 0.5136, 0.86, 0.2858], ["Si", 0.9577, 0.1624, 0.3614], ["O", 0.5225, 0.1076, 0.7629], ["N", 0.7796, 0.6327, 0.4156], ["O", 0.2316, 0.88, 0.7096], ["O", 0.3294, 0.3013, 0.6261], ["O", 0.102, 0.2963, 0.5949], ["O", 0.8905, 0.3489, 0.8758], ["Si", 0.2593, 0.197, 0.786], ["N", 0.6358, 0.8597, 0.6324], ["O", 0.1813, 0.6864, 0.5146], ["Si", 0.4686, 0.7416, 0.7754], ["Si", 0.8023, 0.9663, 0.6154], ["Si", 0.9432, 0.2298, 0.6184], ["O", 0.608, 0.2865, 0.3303], ["O", 0.3554, 0.0619, 0.51], ["Si", 0.4234, 0.2033, 0.2535], ["Si", 0.4521, 0.2625, 0.6367], ["Si", 0.275, 0.7622, 0.6925], ["Si", 0.6098, 0.4994, 0.4346], ["Si", 0.5153, 0.9774, 0.2495], ["O", 0.163, 0.4863, 0.8629], ["Si", 0.5116, 0.2346, 0.7385], ["O", 0.5776, 0.6586, 0.2656], ["O", 0.7298, 0.4055, 0.8244], ["N", 0.5944, 0.1863, 0.888], ["O", 0.4364, 0.0632, 0.266], ["Si", 0.7089, 0.4895, 0.6832], ["Si", 0.7319, 0.2749, 0.8516], ["N", 0.82, 0.1148, 0.579], ["N", 0.2126, 0.3288, 0.7968], ["O", 0.9904, 0.6012, 0.8372], ["Si", 0.9281, 0.4006, 0.4021], ["O", 0.2136, 0.1055, 0.8353], ["O", 0.9697, 0.1579, 0.7506], ["N", 0.108, 0.1502, 0.3758], ["Si", 0.7393, 0.7133, 0.2865], ["Si", 0.0165, 0.4704, 0.844], ["O", 0.4365, 0.6665, 0.3504], ["O", 0.4322, 0.8949, 0.2011], ["O", 0.1843, 0.0864, 0.7414], ["O", 0.6987, 0.6236, 0.6989], ["Si", 0.6941, 0.0753, 0.5383], ["N", 0.9016, 0.0984, 0.6594], ["O", 0.8456, 0.8919, 0.7254], ["O", 0.9288, 0.658, 0.5072], ["Si", 0.3377, 0.4287, 0.4837], ["Si", 0.8574, 0.5751, 0.4593], ["Si", 0.8479, 0.1324, 0.4507], ["O", 0.8684, 0.5435, 0.6682], ["O", 0.7403, 0.1641, 0.814], ["O", 0.8328, 0.0629, 0.3989], ["Si", 0.3714, 0.7498, 0.3791], ["N", 0.769, 0.5771, 0.305], ["O", 0.8508, 0.4612, 0.3681], ["O", 0.9424, 0.3688, 0.6369], ["Si", 0.8384, 0.186, 0.2608], ["O", 0.1245, 0.0263, 0.4683], ["N", 0.6953, 0.4274, 0.4673], ["O", 0.6802, 0.0827, 0.2389], ["O", 0.3384, 0.2409, 0.2949], ["O", 0.0056, 0.4041, 0.7886], ["Si", 0.9492, 0.0249, 0.2687], ["N", 0.8937, 0.8943, 0.5957], ["O", 0.3355, 0.3835, 0.539], ["Si", 0.1931, 0.0159, 0.5179], ["N", 0.8237, 0.2772, 0.444], ["N", 0.5899, 0.3446, 0.2439], ["O", 0.0018, 0.7405, 0.3626], ["O", 0.4268, 0.2799, 0.7761], ["O", 0.1337, 0.6206, 0.6731], ["Si", 0.0616, 0.7047, 0.5436], ["Si", 0.1937, 0.6054, 0.4685], ["O", 0.5013, 0.531, 0.4662], ["Si", 0.2141, 0.1284, 0.3323], ["N", 0.8207, 0.6818, 0.7871], ["O", 0.2179, 0.4768, 0.4837], ["N", 0.5238, 0.9681, 0.5638], ["O", 0.706, 0.0359, 0.7312], ["Si", 0.8272, 0.5792, 0.8289], ["N", 0.6386, 0.1896, 0.5192], ["Si", 0.841, 0.6075, 0.3609], ["O", 0.7363, 0.0239, 0.489], ["Si", 0.2943, 0.4726, 0.8397], ["O", 0.1691, 0.1144, 0.5606], ["N", 0.3322, 0.1041, 0.3664], ["N", 0.1199, 0.8759, 0.5562], ["N", 0.5226, 0.1695, 0.4244], ["O", 0.6016, 0.4061, 0.6392], ["N", 0.033, 0.5716, 0.4332], ["O", 0.3626, 0.83, 0.6412], ["O", 0.282, 0.2908, 0.4508], ["N", 0.8908, 0.1112, 0.307], ["O", 0.3347, 0.173, 0.2038], ["N", 0.8343, 0.3375, 0.272], ["Si", 0.2342, 0.2816, 0.5804], ["N", 0.9441, 0.136, 0.2252], ["Si", 0.7158, 0.3886, 0.2876], ["Si", 0.7449, 0.729, 0.7451], ["O", 0.601, 0.7236, 0.761], ["O", 0.1491, 0.0009, 0.6477], ["Si", 0.3832, 0.0043, 0.4013], ["O", 0.6607, 0.3692, 0.7247], ["N", 0.4637, 0.9233, 0.3793], ["N", 0.3819, 0.4289, 0.879], ["O", 0.0043, 0.3309, 0.3729], ["O", 0.7752, 0.61, 0.8809], ["Si", 0.6619, 0.2573, 0.4632], ["O", 0.4516, 0.1671, 0.5927], ["Si", 0.4411, 0.0532, 0.8929], ["Si", 0.4817, 0.0956, 0.5478], ["N", 0.3599, 0.7243, 0.7322], ["O", 0.0924, 0.0355, 0.2922], ["Si", 0.0583, 0.2979, 0.7772], ["Si", 0.1301, 0.1576, 0.4376], ["Si", 0.5002, 0.2511, 0.3742], ["O", 0.3274, 0.6897, 0.4344], ["O", 0.5352, 0.8961, 0.803], ["Si", 0.9931, 0.535, 0.6421], ["Si", 0.8488, 0.0375, 0.7148], ["O", 0.0146, 0.6042, 0.5892], ["O", 0.2214, 0.8729, 0.4223], ["Si", 0.5092, 0.8812, 0.6153], ["Si", 0.6256, 0.0481, 0.7779], ["O", 0.0118, 0.1834, 0.4642], ["Si", 0.5523, 0.7489, 0.309], ["O", 0.7074, 0.7899, 0.3327], ["Si", 0.2396, 0.0274, 0.6966], ["H", 0.2621, 0.1977, 0.2043], ["H", 0.4436, 0.8166, 0.1921], ["H", 0.9326, 0.1182, 0.1895], ["H", 0.613, 0.3841, 0.2104], ["H", 0.344, 0.3294, 0.8908], ["H", 0.7977, 0.7058, 0.8855], ["H", 0.1713, 0.0051, 0.8317], ["H", 0.4883, 0.484, 0.8799]]}, "definitions": "The barrier for holes is the channel's valence edge less the insulator's, and that for electrons is the insulator's conduction edge less the channel's. By our own rule, the glass's valence edge passes over one filled level for every 20 anions, which in oxides usually puts it 0.2 to 0.7 eV under the highest, and with nitrogen can put it further. Its conduction edge passes over up to as many empty levels that are spread over fewer than ten atoms.", "run_times": ["r²SCAN and HSE06 on the channel in our DFT code, 2 runs (3 to 12 atoms): 22 to 28 s each on 16 vCPUs (AMD EPYC, Intel Xeon).", "melt, quench and vibrations of the glass with PET-MAD, 6 runs (118 atoms): 2,823 to 2,901 s each on 4 vCPUs (AMD EPYC).", "r²SCAN relaxation of the glass in our DFT code, 6 runs (118 atoms): 81 to 374 s each on 16 vCPUs (AMD EPYC, Intel Xeon).", "levels of the glass in our DFT code, once with HSE06 and twice with dielectric-dependent PBE0, 6 runs (118 atoms): 159 to 203 s each on 16 vCPUs (AMD EPYC).", "melt and quench of the film with PET-MAD, 16 runs (143 atoms): 2,606 to 3,207 s each on 4 vCPUs (AMD EPYC).", "relaxation of the sheet on the film with PET-MAD and D3, 16 runs (179 atoms): 209 to 434 s each on 4 vCPUs (Intel Xeon).", "r²SCAN+rVV10 relaxation of the stack in our DFT code, 16 runs (179 atoms): 82 to 171 s each on 16 vCPUs (AMD EPYC)."]}